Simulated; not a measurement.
{"material": "Fm-3m ScSe(100) on Fm-3m Ni(100)", "family": "joints between two conductors", "design": {"substrate": "Ni", "film": "ScSe", "fit": 1}, "method": "One abrupt interface between two stoichiometric slabs in vacuum, at 0 K, with the film strained to the substrate. Indices are on the axes of each space group's standard setting. Each crystal was relaxed beforehand in r²SCAN+rVV10 in VASP. The learned potential PET-MAD ranked its faces and endings, and with D3 chose the arrangement, and but for magnetic metals and some other magnets set the film's thinning and inner displacements and each slab's far face, which DFT holds as they are. r²SCAN+rVV10 in our DFT code (PAW, 480 eV, dipole correction) relaxed up to 6 Å on each side of the interface, and the same atoms of each slab alone, for up to three pairs of endings. The values are those of the pair with the highest work of separation less the cost of its two cuts, which is the potential's less what the bare slabs gain in DFT.", "check_against_measurements": {"summary": "The works were compared with published values for 30 pairs. The 6 pairs of solid elements, whose values rest on estimated surface energies, were 0.27 J/m² off (root mean square), but the 24 of a metal on a carbide, nitride or boride, mostly measured as liquid drops and then raised by 28% (the median by which the solid metals' calculated surface energies exceed their liquids' measured surface tensions), were 1.3 J/m² too high on average, and their differences hardly beat predicting none (1.15 against 1.26 J/m²). The work functions of 41 faces, nearly all of elements, were 0.31 eV off, and 0.11 eV too low on average. Works between other compounds, and the distance, are unchecked. About a fifth of the library was added after this comparison: most of its magnets, ordered alloys and semimetals, every crystal of over 24 atoms, and those with Pr, Nd or a noble gas.", "properties": {"work of separation": {"bar": "missed, with an error in a change of 1.18 J/m², against a bar of 0.45 and 1.44 for predicting no change", "least_change_taken_as_resolved": "1.45 J/m²"}, "contact potential": {"bar": "missed, with an error in a change of 0.41 eV, against a bar of 0.30 and 0.82 for predicting no change", "least_change_taken_as_resolved": "0.45 eV"}}}, "warnings": ["Nothing tests how far the two crystals would react in time, or whether this interface could be grown. Other faces, endings or oxygen contents can give very different values."], "substrate": {"formula": "Ni", "space_group": "Fm-3m", "lattice_lengths_A": [3.469, 3.469, 3.469], "face": "(100)", "cells_in_the_ending": 1, "outer_planes_before_relaxing": "Ni, Ni at 1.7 Å", "bare_work_function_eV": 5.05}, "film": {"formula": "ScSe", "space_group": "Fm-3m", "lattice_lengths_A": [5.454, 5.454, 5.454], "face": "(100)", "cells_in_the_ending": 1, "outer_planes_before_relaxing": "ScSe, ScSe at 2.7 Å", "on_the_relaxed_bare_face": "each element's outermost atom lies at a depth of 0.0 Å for Se and 0.4 Å for Sc", "note": "The lattice lengths are the unstrained crystal's, and the bare levels the strained film's.", "bare_work_function_eV": 3.02}, "fit": "2 cells of ScSe(100) on 5 of Ni(100), with [010] along [01-3], in 30.1 Å² and 55 atoms; the film is strained by +0.6% and +0.6% in the plane and +0.1% along its normal", "values": {"work_of_separation_J_per_m2": 2.56, "shortest_distance_across_A": 2.27, "contact_potential_eV": -2.04}, "standard_errors": {}, "definitions": {"work_of_separation_J_per_m2": "The energy to part the interface into two relaxed slabs, with the film still strained.", "shortest_distance_across_A": "The shortest distance between an atom of the substrate and one of the film.", "contact_potential_eV": "The film's work function less the substrate's, on the bare faces that join."}, "search": ["the learned potential PET-MAD, with D3's dispersion, relaxed 32 placings, and has a work of separation of 3.00 J/m² for this one", "ScSe ends, before relaxing and in one cell of its face, in ScSe, ScSe at 2.7 Å", "in the search, ferromagnetic Ni kept its bulk's structure throughout"], "other_endings": [], "bonding": "shortest distance across 2.27 Å (Sc–Ni, the film's atom first); contacts within 1.17 times their covalent radii and 0.7 Å of both atoms' shortest: Sc–Ni 16.6 per nm² at 2.27–2.69 Å, Se–Ni 13.3 per nm² at 2.45–2.50 Å", "structure": {"cell_A": [[2.453, 4.906, 0.0], [-4.906, 2.453, 0.0], [0.0, 0.0, 38.4]], "symbols": "Ni Ni Ni Ni Ni Ni Ni Ni Ni Ni Ni Ni Ni Ni Ni Ni Ni Ni Ni Ni Ni Ni Ni Ni Ni Ni Ni Ni Ni Ni Ni Ni Ni Ni Ni Sc Se Sc Se Sc Se Sc Se Sc Se Sc Se Sc Se Sc Se Sc Se Sc Se", "substrate_atoms": 35, "positions_from_the_learned_potential_A": [[-2.45, 2.45, 7.43], [-1.23, 3.68, 9.16], [-2.45, 2.45, 10.9], [-1.23, 3.68, 12.63], [-2.45, 2.45, 14.36], [-1.23, 3.68, 16.1], [-2.45, 2.45, 17.83], [-2.45, 4.91, 7.43], [-1.23, 6.13, 9.16], [-2.45, 4.91, 10.9], [-1.23, 6.13, 12.63], [-2.45, 4.91, 14.36], [-1.23, 6.13, 16.1], [-2.45, 4.91, 17.83], [0.0, 0.0, 7.43], [-3.68, 3.68, 9.16], [0.0, 0.0, 10.9], [-3.68, 3.68, 12.63], [0.0, 0.0, 14.36], [-3.68, 3.68, 16.1], [0.0, 0.0, 17.83], [0.0, 2.45, 7.43], [1.23, 3.68, 9.16], [0.0, 2.45, 10.9], [1.23, 3.68, 12.63], [0.0, 2.45, 14.36], [1.23, 3.68, 16.1], [0.0, 2.45, 17.83], [0.0, 4.91, 7.43], [-1.23, 1.23, 9.16], [0.0, 4.91, 10.9], [-1.23, 1.23, 12.63], [0.0, 4.91, 14.36], [-1.23, 1.23, 16.1], [0.0, 4.91, 17.83], [-1.14, 3.65, 30.63], [-3.6, 4.87, 30.97], [-3.6, 4.87, 28.2], [-1.15, 3.65, 28.06], [-1.15, 3.66, 25.42], [-3.6, 4.88, 25.42], [-3.6, 4.87, 22.72], [-1.15, 3.64, 22.67], [-1.2, 3.66, 19.8], [-3.64, 4.89, 19.97], [-4.82, 2.42, 30.63], [-2.37, 1.19, 30.97], [-2.37, 1.19, 28.2], [-4.83, 2.42, 28.06], [-4.83, 2.43, 25.42], [-2.38, 1.2, 25.42], [-2.36, 1.18, 22.71], [-4.82, 2.41, 22.72], [-4.78, 2.39, 19.98], [0.11, 6.08, 19.97]], "relaxed_positions_A": [[-2.45, 2.45, 7.43], [-1.23, 3.68, 9.16], [-2.45, 2.45, 10.9], [-1.23, 3.68, 12.63], [-2.45, 2.45, 14.36], [-1.22, 3.68, 16.14], [-2.48, 2.46, 17.88], [-2.45, 4.91, 7.43], [-1.23, 6.13, 9.16], [-2.45, 4.91, 10.9], [-1.23, 6.13, 12.63], [-2.45, 4.9, 14.36], [-1.2, 6.09, 16.08], [-2.43, 4.94, 17.88], [0.0, 0.0, 7.43], [-3.68, 3.68, 9.16], [0.0, 0.0, 10.9], [-3.68, 3.68, 12.63], [0.0, -0.0, 14.37], [-3.63, 3.69, 16.07], [0.01, -0.0, 17.58], [0.0, 2.45, 7.43], [1.23, 3.68, 9.16], [0.0, 2.45, 10.9], [1.23, 3.68, 12.63], [0.0, 2.46, 14.36], [1.2, 3.66, 16.07], [-0.0, 2.41, 17.86], [0.0, 4.91, 7.43], [-1.23, 1.23, 9.16], [0.0, 4.91, 10.9], [-1.23, 1.23, 12.63], [-0.0, 4.9, 14.36], [-1.24, 1.26, 16.07], [0.05, 4.88, 17.87], [-1.15, 3.64, 30.66], [-3.61, 4.86, 31.0], [-3.61, 4.86, 28.23], [-1.16, 3.64, 28.09], [-1.16, 3.65, 25.44], [-3.61, 4.87, 25.44], [-3.61, 4.87, 22.71], [-1.16, 3.65, 22.7], [-1.18, 3.66, 19.89], [-3.64, 4.88, 20.02], [-4.83, 2.41, 30.66], [-2.38, 1.18, 31.0], [-2.38, 1.18, 28.23], [-4.84, 2.41, 28.09], [-4.84, 2.42, 25.44], [-2.38, 1.19, 25.44], [-2.39, 1.19, 22.71], [-4.84, 2.42, 22.7], [-4.84, 2.42, 19.85], [0.07, 6.1, 20.02]], "largest_force_eV_per_A": 0.046}, "run_times": ["structure search with the learned potential PET-MAD and D3 (55 atoms): 70 s on 16 vCPUs (Intel Xeon).", "r²SCAN+rVV10 relaxation of a slab in our DFT code, 3 runs (20 to 55 atoms): 30 to 711 s each on 16 vCPUs (AMD EPYC, Intel Xeon).", "r²SCAN+rVV10 single point of a slab in our DFT code, 3 runs (20 to 55 atoms): 29 to 430 s each on 16 vCPUs (AMD EPYC, Intel Xeon)."]}